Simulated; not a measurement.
{"formula": "SrTiO3", "space_group": "I4/mcm", "property": "doping limits", "method": {"name": "r²SCAN supercells of the charged native defects, at one k-point, corrected for their size, and set against HSE06's band edges", "program": "VASP 6.6.1, with our DFT code for the band edges and the permittivity, and pydefect 0.10.1 for the correction", "known_error": "Where two crystals' limits differed by 0.75 eV or more, the one with the lower value had reached the higher measured carrier density in 26 of 26 p-type pairs, mostly against three oxides, and 36 of 47 n-type ones, and in wide gaps the limits can be too hopeful by 0.7 eV or more."}, "notes": ["A limit is the Fermi level at which the first of these native defects costs nothing, and says nothing of whether a dopant dissolves or is shallow.", "Aligned by the mean electrostatic potential, HSE06's valence-band top lies 0.70 eV below r²SCAN's, and its conduction-band bottom 0.40 eV above r²SCAN's, whose gap is 2.29 eV with the supercell's settings. HSE06 can make a gap this wide too narrow, and both limits too hopeful. In our tests the limits were up to 0.7 eV too hopeful in main-group oxides and nitrides, and the gaps fell shortest in salts, while those of titanates and a tantalate were about right. The chemical potentials are bounded by the crystal's competing phases, calculated in our DFT code with r²SCAN at 0 K, and by O₂ at 1000 K and 1 bar, with free energies from CODATA and the NIST-JANAF tables. Any lower form of its own formula is ignored.", "The remaining notes are on the crystal's structure and ground state.", "The gap in r²SCAN is typically 20 to 30% too narrow, by our tests."], "caution": "Some of these results are doubtful; see the notes after them.", "structure": {"cell": {"a": 5.518, "c": 7.827}, "sites": [["Sr", "4b", 0, 0.5, 0.25], ["Ti", "4c", 0, 0, 0], ["O", "4a", 0, 0, 0.25], ["O", "8h", 0.2333, 0.7333, 0]], "relaxed_in": "r²SCAN", "starting_structure": "a calculated one from the Materials Project"}, "values": {"host_band_gap_eV": 3.39, "p_type_limit_above_valence_band_eV": 1.07, "n_type_limit_below_conduction_band_eV": -1.17, "growth_for_these_limits": "the best for each doping"}, "ground_state": {"method": "r²SCAN", "program": "our DFT code", "energy_above_hull_meV_per_atom": 0, "magnetic_order": "none"}, "notes_on_the_results": {"notes": ["By its imaginary polar vibration the perfect crystal would distort at 0 K, and these numbers are for the undistorted form.", "The limits are from vacancies of Sr, Ti and O; interstitial Sr, Ti and O; the antisites O on Sr, O on Ti, Sr on O, Ti on O, Ti on Sr and Sr on Ti. Net charges are in brackets, with any spin. With its electrons paired, each is taken at its usual charges, or, if it has none, at growing charges of both signs, up to one that is too great for it, and beyond 4 only as far as its ions' full charges lead. Unpaired electrons are tried where one of those states has a level for them. A listed state needn't be the defect's stable one anywhere in the gap, and at a high charge may include carriers that the host traps beside it. The supercell has 60 atoms, and its images lie 9.6 Å apart. There, at one mean-value k-point, away from Γ, VASP relaxed 63 defect structures with PBEsol, and then, with r²SCAN, each defect's best at each charge that it held. A relaxation stops, often at its first step in the second functional, once it is predicted to gain under 4 meV more in the first or 8 meV in the second, and that gain is counted. One that runs out of steps may have up to 50 meV left. The size correction (after Kumagai and Oba) uses a static permittivity taken as over 200. In our DFT code's perturbation theory with r²SCAN a polar vibration is imaginary, at 88i cm⁻¹, so the crystal has no static permittivity of its own, and that vibration is taken as real and very soft.", "p-type limit: 1.07 eV, counted from the valence-band top into the gap. With the Fermi level there, the O vacancy (2+) costs nothing. This is in the growth that favours p-type doping most, with chemical potentials, counted from the elements at 0 K, of −5.11 eV for Sr, −8.86 eV for Ti and −1.10 eV for O, in equilibrium with O₂ gas at 1000 K and 1 bar and solid Sr₄Ti₃O₁₀ from the Materials Project.", "In that growth, with the Fermi level at the valence-band top, the formation energies, in the order in which the donors would pin it, are −2.14 eV for the O vacancy (2+), −2.66 eV for Ti on O (6+), 0.30 eV for interstitial Ti (4+), 1.35 eV for Ti on O (5+, spin 1/2), 1.18 eV for Sr on O (4+), 0.70 eV for Ti on Sr (2+), 4.23 eV for Ti on O (4+), 3.68 eV for interstitial Sr (3+, spin 1/2), 4.37 eV for interstitial Sr (2+), 7.69 eV for Ti on O (3+, spin 1/2), 3.63 eV for Ti on Sr (+, spin 1/2) and 11.16 eV for Ti on O (2+). Around the O vacancy (2+), its 2 nearest Ti (at first 1.96 Å away) move about 0.15 Å outwards.", "n-type limit: −1.17 eV, counted from the conduction-band bottom into the gap, and so inside the band. Only with the Fermi level there would the Ti vacancy (4−) cost nothing. This is in the growth that favours n-type doping most, with chemical potentials, counted from the elements at 0 K, of −0.82 eV for Sr, −0.27 eV for Ti and −5.39 eV for O, in equilibrium with solid Sr₄Ti₃O₁₀ from the Materials Project and solid Ti₂O from the Materials Project.", "In that growth, with the Fermi level at the conduction-band bottom, the formation energies, in the order in which the acceptors would pin it, are 4.68 eV for the Ti vacancy (4−), 3.18 eV for the Sr vacancy (2−), 4.52 eV for Sr on Ti (2−), 4.61 eV for interstitial O (2−), 11.46 eV for O on Ti (4−), 13.89 eV for O on Ti (3−, spin 1/2), 10.10 eV for O on Sr (2−), 6.22 eV for interstitial O (−, spin 1/2), 15.83 eV for O on Ti (2−), 12.52 eV for O on Sr (−, spin 1/2) and 18.03 eV for O on Ti (−, spin 1/2). For O on Ti (6−) there is only a rough estimate from PBEsol, by which it would pin the Fermi level later. Around the Ti vacancy (4−), its 6 nearest O (at first 1.96 Å away) move about 0.15 Å outwards.", "O on Sr (2+), O on Sr (+), O on Ti (2+) and O on Ti (+) are left out, since each doesn't hold that charge here, and takes electrons from the valence band or from distant atoms. Sr on O (2+), the Sr vacancy (3−), O on Sr (4−), O on Sr (3−), Sr on O (2−), Sr on O (−), Ti on O (2−) and Ti on O (−) are left out, since each doesn't hold that charge here, and gives electrons to the conduction band or to distant atoms. Whether a defect holds a charge was tested only in PBEsol or r²SCAN, so a state that is left out might be held with the Fermi level between r²SCAN's band edge and HSE06's. The n-type limit lies beyond r²SCAN's own band edge, so such a state could pin the Fermi level sooner. One of the runs for O on Sr (4−) gave no usable energy, so a cheaper form may have been missed. Far inside a band, a charge state that wasn't calculated can form first. So may one that the defect doesn't hold at the band's edge. Such a limit can therefore be too hopeful, by up to about 1 eV."]}, "run_times": {"this_property": ["Our DFT code, r²SCAN single point, 2 runs (10 atoms): 5 s (75 k-points) and 8 s (7×7×7 k-mesh) on 4 vCPUs (AMD EPYC).", "Our DFT code, HSE06 single point with band energies (10 atoms, 75 k-points, bands at 3 k-points): 20 s on 16 vCPUs (AMD EPYC).", "Our DFT code, r²SCAN single point with band energies (10 atoms, 6×6×6 k-mesh, bands at 4 k-points): 7 s on 4 vCPUs (AMD EPYC).", "Our DFT code, r²SCAN DFPT Γ-point phonons, permittivity and Born charges with their ground state (10 atoms, 5×5×5 k-mesh, further k-points of its own for the field's response): 16 s on 16 vCPUs (AMD EPYC).", "pydefect, finite-size charge corrections, 85 runs: 1 to 3 s each on 4 vCPUs, summing to 3.4 min.", "Its runs, timed or not, include those on the perfect crystal, and any on an element, but not those behind its hull of competing phases."]}}